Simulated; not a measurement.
{"formula": "Ag5PdF8", "space_group": "I-4", "property": "electric field gradients and quadrupole couplings", "method": {"name": "r²SCAN", "program": "dft", "known_error": "In our tests on 74 crystals, none a known magnet or with a U, 83 quadrupole couplings lay typically 10% from the measured ones, but small ones can be far off, and in four salts with nearly degenerate d orbitals Fe's Mössbauer splittings were mostly 1.6 to 3 times too large."}, "notes": ["The gradients are for atoms at rest. Vzz is the tensor's principal value of largest size. A site's number counts its element's sites in the structure's order.", "The gradients are those of the magnetic state, whose order, uneven filling of the orbitals or slight distortion can give a site a gradient or an asymmetry that the structure's symmetry forbids. Where it makes a site's atoms differ, the largest is given.", "The remaining notes are on the crystal's structure and ground state.", "r²SCAN can choose the wrong magnetic order, or give one to a crystal that really has none."], "caution": "Some of these results are doubtful; see the notes after them.", "structure": {"cell": {"a": 6.834, "c": 7.998}, "sites": [["Ag", "2a", 0, 0, 0], ["Ag", "8g", 0.0883, 0.2456, 0.6085], ["Pd", "2c", 0, 0.5, 0.25], ["F", "8g", 0.0433, 0.2127, 0.266], ["F", "8g", 0.0812, 0.3007, 0.9291]], "relaxed_in": "r²SCAN", "starting_structure": "a calculated one from the Alexandria database"}, "values": {"sites": {"Ag1": {"Vzz_1e21_V_per_m2": -14.6, "asymmetry": 0.0, "Vzz_axis": "along c"}, "Ag2": {"Vzz_1e21_V_per_m2": 5.32, "asymmetry": 0.9, "Vzz_axis": "at 89° to its shortest bond (to F)"}, "Pd": {"Vzz_1e21_V_per_m2": null}, "F1": {"Vzz_1e21_V_per_m2": 12.5, "asymmetry": 0.36}, "F2": {"Vzz_1e21_V_per_m2": 8.14, "asymmetry": 0.65}}}, "ground_state": {"method": "r²SCAN", "program": "dft", "energy_above_hull_meV_per_atom": 37, "magnetic_order": "ferromagnetic"}, "notes_on_the_results": {"notes": ["In 10²¹ V/m², Vzz comes out as −28.0 (asymmetry 0.00) at Pd. That isn't given as a value, since it's what is left of large parts that cancel, on which our codes have disagreed.", "By Löwdin's projections, Ag1's d orbitals hold 9.52 electrons, and dxy + dx²−y² − (dxz + dyz)/2 − dz² is −0.42, with z along the axis of Vzz; Ag2's d orbitals hold 9.90 electrons, and dxy + dx²−y² − (dxz + dyz)/2 − dz² is −0.01, with z along the axis of Vzz. These counts move charge from anions to cations, so they compare only between sites with like neighbours, and to about 0.03 electron. A positive imbalance makes Vzz more positive, but uneven p orbitals, which aren't counted, often outweigh it.", "Where the asymmetry is near 1, Vzz's sign and axis say little.", "The remaining notes are on the crystal's structure and ground state.", "Without a U, the gap in r²SCAN of a compound with moments on an open d shell can be several times too narrow."]}, "run_times": {"this_property": ["r²SCAN single point with electric field gradients (14 atoms, 256 k-points, spin-polarised): 32 s on 16 vCPUs (AMD EPYC).", "r²SCAN single point (14 atoms, 256 k-points, spin-polarised): 33 s on 16 vCPUs (AMD EPYC).", "Together these used 17 vCPU-minutes."]}}